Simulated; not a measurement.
{"formula": "Y2VGa6", "space_group": "P-3m1", "property": "magnetic ground state among collinear orders", "method": {"name": "r²SCAN", "program": "dft", "known_error": "On metals of V to Ni other than oxides and halides in our tests, it told rightly whether a magnet has a net moment or is an antiferromagnet in 82 of 96, made strong magnets' net moments 14% too large on average, and gave moments to 13 of 22 that have no magnetic order. Its competing phases and elements may have used any of our builds. Put on one zero, their energies agreed within 0.13 meV per atom in nine of ten, but about one magnetic run in fifty ended in another state."}, "notes": ["The moments are spins alone, and a site's is that within a sphere whose radius is about 0.4 of its atom's shortest bond.", "Plain r²SCAN's moments in the antiferromagnetic metals that we tested were about right where the measured ones are large, but 1 to 2 μB too high where those are about 2 μB or less. Plain r²SCAN also gives moments, small or large, to many metals that have no magnetic order."], "caution": "Some of these results are doubtful; see the notes after them.", "structure": {"cell": {"a": 5.86, "c": 5.641}, "sites": [["Y", "2d", "1/3", "2/3", 0.1552], ["V", "1a", 0, 0, 0], ["Ga", "6i", 0.1803, 0.8197, 0.6712]], "relaxed_in": "r²SCAN", "starting_structure": "a calculated one from the Alexandria database"}, "values": {"magnetic_order": "antiferromagnetic", "kind_of_order_is_decided_in_this_method": true, "net_moment_μB_per_formula_unit": 0.0, "site_moments_μB": {"V": [2.08, -2.08]}, "list_of_orders": [{"order": "the ground state's order (spins opposed in all of the V–V pairs at 5.63 Å and 2/3 at 5.87 Å)", "energy_meV_per_magnetic_atom": -39}, {"order": "spins opposed in all of the V–V pairs at 5.63 Å and none at 5.87 Å", "energy_meV_per_magnetic_atom": -26}, {"order": "spins opposed in none of the V–V pairs at 5.63 Å and 2/3 at 5.87 Å", "energy_meV_per_magnetic_atom": -22}, {"order": "parallel spins", "energy_meV_per_magnetic_atom": 0}]}, "ground_state": {"method": "r²SCAN", "program": "dft", "energy_above_hull_meV_per_atom": 99}, "notes_on_the_results": {"notes": ["By their coarse meshes of k-points, the list's energies can be several meV off.", "Spins are opposed in all of the V–V pairs at 5.64 Å and in 2/3 at 5.86 Å. The spins form alternating (011) layers, 3.8 Å apart.", "This is the lowest state found from five collinear starts. The list's distances and energies, per V, are from rougher runs with fewer k-points, on the structure relaxed from parallel spins. With the two compared states relaxed and with the full k-points, this state lies 44 meV per V below parallel spins. The list leaves out the state without moments, which lies at +393.", "By our own fit to the orders' energies, the couplings compete. So a non-collinear order, which this search leaves out, is likely to be lower.", "In its magnetic order, a distortion strains the crystal by up to 0.3% and shifts atoms by up to 0.01 Å, which is averaged out in the structure that is given."]}}